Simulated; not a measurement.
{"formula": "Mo2MnB2", "space_group": "Immm", "property": "Bader charges", "method": {"name": "r²SCAN, with Bader's analysis of the density", "program": "our DFT code", "known_error": "In our tests on over 100 crystals, our DFT code's and VASP's mean charges of an element differed by 0.01 e in the median, and by about 0.3 e at most, in perchlorates, where our DFT code's match a calculation with all the electrons."}, "notes": ["A Bader charge is not an oxidation state: in a salt it's usually smaller, and in an alloy it also counts how the atoms share the space.", "Our own script averages the atoms' charges, and gives any maximum of the density on a bond between two like atoms of a non-metal or metalloid to those atoms.", "Electrons between the atoms, as in an electride, count as an atom's unless the density has a maximum there.", "The remaining notes are on the crystal's structure and ground state.", "r²SCAN can give a metal moments that are too large, or that the real one lacks, and can choose the wrong order."], "caution": "The crystal's structure or ground state is in some doubt; see the notes after the results.", "structure": {"cell": {"a": 3.165, "b": 4.711, "c": 7.081}, "sites": [["Mo", "4i", 0, 0, 0.2966], ["Mn", "2b", 0, 0.5, 0.5], ["B", "4g", 0, 0.3074, 0]], "relaxed_in": "r²SCAN", "starting_structure": "a calculated one from the Open Quantum Materials Database"}, "values": {"mean_charges_e": {"Mo": 0.73, "Mn": 0.33, "B": -0.9}, "mean_basin_volumes_Å3": {"Mo": 12.9, "Mn": 9.7, "B": 8.7}}, "ground_state": {"method": "r²SCAN", "program": "our DFT code", "energy_above_hull_meV_per_atom": 70, "magnetic_order": "ferromagnetic"}, "notes_on_the_results": {"notes": ["The remaining notes are on the crystal's structure and ground state.", "The crystal lies 70 meV per atom above another structure of this formula, one from the Materials Project in space group P4/mbm."]}, "run_times": {"this_property": ["Our DFT code, r²SCAN single point with Bader charges (5 atoms, 2,048 k-points, spin-polarised): 87 s on 4 vCPUs (AMD EPYC)."]}}